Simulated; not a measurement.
{"formula": "BaSrPdGa", "space_group": "R3m", "property": "one free layer's structure and bands, and the energy to peel it off the crystal", "method": {"name": "r²SCAN+rVV10", "program": "dft", "known_error": "Layers with moments or a Hubbard U are all but untested against measurement, and in our tests of r²SCAN+rVV10 on others its exfoliation energies lay within the wide scatter of measurements for three crystals and 35% under the one measurement for a fourth, and of gapless layers only graphene has been compared, whose work function it put 0.3 eV too low."}, "notes": ["The layer's values leave out spin–orbit coupling.", "The free layer keeps the order of spins that it has within the crystal, and no other was tried.", "r²SCAN can give a metal moments that the real one lacks, so the layer's may be false, and so may the bands that it has with them.", "The layer was relaxed with about 14 Å of vacuum between its images, keeping its symmetry, and wasn't tested for distortions or unstable vibrations. Its cell is converged to about 0.3% by its stress, with any steps made between relaxations in fixed cells.", "The space group and the ground state are the bulk crystal's, as are the sizes of the errors in the later notes, though their warnings about the method hold for the layer too."], "caution": "Some of these results are doubtful; see the notes after them.", "values": {"exfoliation_energy_meV_per_Å2": 34.2, "exfoliation_energy_meV_per_atom": 148, "exfoliation_energy_from_a_better_stacking_meV_per_Å2": 34.7, "layer_band_gap_eV": 0.0, "layer_states_at_fermi_level_per_eV_per_atom": 0.77, "layer_work_function_eV": 2.75, "layer_magnetic_order": "ferromagnetic", "layer_net_moment_μB_per_formula_unit": 0.45, "layer_thickness_between_outermost_nuclei_Å": 3.99, "layer_strain_when_freed_percent": 1.0, "layer_spacing_in_the_crystal_Å": 8.23, "shortest_contact_between_layers_Å": 4.82}, "structure": {"free_layer": {"layer_group_in_its_standard_setting": "p3m1", "cell": {"a": 4.515, "b": 4.515, "gamma": 120.0}, "columns": ["element", "x", "y", "height_Å"], "atoms": [["Ba", 0.0, 0.0, -1.995], ["Sr", 0.0, 0.0, 1.995], ["Pd", 0.3333, 0.6667, 0.116], ["Ga", 0.6667, 0.3333, 0.098]], "relaxed_in": "r²SCAN+rVV10"}, "bulk_crystal": {"cell": {"a": 4.468, "c": 24.705}, "sites": [["Ba", "3a", 0, 0, 0], ["Sr", "3a", 0, 0, 0.1687], ["Pd", "3a", 0, 0, 0.4204], ["Ga", "3a", 0, 0, 0.7554]], "relaxed_in": "r²SCAN+rVV10", "starting_structure": "a calculated one from the Alexandria database"}}, "ground_state": {"method": "r²SCAN+rVV10", "program": "dft", "energy_above_hull_meV_per_atom": 35, "magnetic_order": "ferromagnetic", "kind_of_order_is_decided_in_this_method": false}, "notes_on_the_results": {"notes": ["Those differ slightly, which adds to the error of any difference between the runs, and can by itself fail a check.", "By an estimate from runs of rigid layers, the crystal would gain 0.5 meV/Å² by sliding its layers to another stacking.", "The shortest contact between the crystal's layers is Ba–Sr, which may be partly a chemical bond, unlike those in the van der Waals crystals of our tests.", "The remaining notes are on the crystal's structure and ground state.", "The magnetic order is undecided, since no order with opposed spins was tried. DFT often gives a metal weak moments that the real one lacks, so this one's may not be real."]}, "run_times": {"this_property": ["r²SCAN+rVV10 single point, 4 runs (4 atoms, 1,352 k-points, spin-polarised): 50 s to 1.7 min each on 16 vCPUs (AMD EPYC), summing to 4.8 min.", "r²SCAN+rVV10 single point, 2 runs (4 atoms, spin-polarised, cell with vacuum): 93 s (144 k-points) and 1.9 min (169 k-points) on 4 vCPUs (AMD EPYC).", "r²SCAN+rVV10 relaxation in a fixed cell, 3 runs (4 atoms, 169 k-points, spin-polarised, cell with vacuum): from 51 s (3 steps) to 91 s (4 steps) on 16 vCPUs (AMD EPYC), summing to 3.3 min.", "r²SCAN+rVV10 single point with band energies (4 atoms, 144 k-points, bands at 111 k-points, spin-polarised, cell with vacuum): 47 s on 16 vCPUs (AMD EPYC).", "Together these used 2.6 vCPU-hours."]}}